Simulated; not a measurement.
{"formula": "VMn6Ga3", "space_group": "P2_1/m", "property": "electric field gradients and quadrupole couplings", "method": {"name": "r²SCAN", "program": "dft", "known_error": "In our tests on 74 crystals, none a known magnet or with a U, 83 quadrupole couplings lay typically 10% from the measured ones, but small ones can be far off, and in four salts with nearly degenerate d orbitals Fe's Mössbauer splittings were mostly 1.6 to 3 times too large."}, "notes": ["The gradients are for atoms at rest. Vzz is the tensor's principal value of largest size. A coupling is the size of eQVzz/h, for the isotope's tabulated quadrupole moment Q (Stone, IAEA, INDC(NDS)-0833, 2021). A site's number counts its element's sites in the structure's order.", "The gradients are those of the magnetic state, whose order, uneven filling of the orbitals or slight distortion can give a site a gradient or an asymmetry that the structure's symmetry forbids. Where it makes a site's atoms differ, the largest is given. An NQR line leaves out the hyperfine field of that order, which would split it.", "The remaining notes are on the crystal's structure and ground state.", "r²SCAN can give a metal moments that are too large, or that the real one lacks, and can choose the wrong order.", "r²SCAN's large moments on Mn made several metals' volumes over 5% too large in our tests."], "caution": "Some of these results are doubtful; see the notes after them.", "values": {"sites": {"V": {"Vzz_1e21_V_per_m2": 1.88, "asymmetry": 0.24, "isotope": "51V", "quadrupole_coupling_size_MHz": 2.36, "highest_NQR_line_MHz": 0.504}, "Mn1": {"Vzz_1e21_V_per_m2": -1.83, "asymmetry": 0.66, "isotope": "55Mn", "quadrupole_coupling_size_MHz": 14.6, "highest_NQR_line_MHz": 4.08}, "Mn2": {"Vzz_1e21_V_per_m2": -1.85, "asymmetry": 0.23, "isotope": "55Mn", "quadrupole_coupling_size_MHz": 14.7, "highest_NQR_line_MHz": 4.37}, "Mn3": {"Vzz_1e21_V_per_m2": -1.47, "asymmetry": 0.47, "isotope": "55Mn", "quadrupole_coupling_size_MHz": 11.7, "highest_NQR_line_MHz": 3.38}, "Mn4": {"Vzz_1e21_V_per_m2": -2.16, "asymmetry": 0.51, "isotope": "55Mn", "quadrupole_coupling_size_MHz": 17.3, "highest_NQR_line_MHz": 4.95}, "Mn5": {"Vzz_1e21_V_per_m2": 1.25, "asymmetry": 0.09, "isotope": "55Mn", "quadrupole_coupling_size_MHz": 9.98, "highest_NQR_line_MHz": 2.99}, "Mn6": {"Vzz_1e21_V_per_m2": -1.88, "asymmetry": 0.37, "isotope": "55Mn", "quadrupole_coupling_size_MHz": 15.0, "highest_NQR_line_MHz": 4.4}, "Ga1": {"Vzz_1e21_V_per_m2": 1.13, "asymmetry": 0.88, "Vzz_axis": "along a", "isotope": "69Ga", "quadrupole_coupling_size_MHz": 4.66, "highest_NQR_line_MHz": 2.61}, "Ga2": {"Vzz_1e21_V_per_m2": -4.93, "asymmetry": 0.07, "Vzz_axis": "towards a neighbouring V", "isotope": "69Ga", "quadrupole_coupling_size_MHz": 20.4, "highest_NQR_line_MHz": 10.2}, "Ga3": {"Vzz_1e21_V_per_m2": -2.29, "asymmetry": 0.38, "Vzz_axis": "towards a neighbouring V", "isotope": "69Ga", "quadrupole_coupling_size_MHz": 9.46, "highest_NQR_line_MHz": 4.85}}}, "structure": {"cell": {"a": 7.355, "b": 4.419, "c": 9.349, "beta": 108.7}, "sites": [["V", "2e", 0.0496, 0.25, 0.4013], ["Mn", "2e", 0.1424, 0.25, 0.7005], ["Mn", "2e", 0.3456, 0.25, 0.3077], ["Mn", "2e", 0.5444, 0.25, 0.9093], ["Mn", "2e", 0.7554, 0.25, 0.5081], ["Mn", "2e", 0.849, 0.25, 0.8044], ["Mn", "2e", 0.9425, 0.25, 0.1105], ["Ga", "2e", 0.2344, 0.25, 0.0111], ["Ga", "2e", 0.4467, 0.25, 0.6043], ["Ga", "2e", 0.6533, 0.25, 0.2116]], "relaxed_in": "r²SCAN", "starting_structure": "a calculated one from the Alexandria database"}, "ground_state": {"method": "r²SCAN", "program": "dft", "energy_above_hull_meV_per_atom": 47, "magnetic_order": "ferrimagnetic"}, "notes_on_the_results": {"notes": ["By Löwdin's projections, Ga1's p orbital along the axis of Vzz holds 0.96 electrons, and the two across it 1.01 each on average; Ga2's p orbital along the axis of Vzz holds 1.10 electrons, and the two across it 0.88 each on average; Ga3's p orbital along the axis of Vzz holds 0.98 electrons, and the two across it 0.89 each on average. These counts move charge from anions to cations, so they compare only between sites with like neighbours, and to about 0.03 electron. In our tests such counts followed large changes of a gradient, but not always those of about 10%.", "At V, Mn1, Mn2, Mn3, Mn4, Mn5 and Mn6, a coarser mesh of k-points may change the gradient by up to a quarter, or by 0.04 × 10²¹ V/m² where it is small.", "Where the asymmetry is near 1, Vzz's sign and axis say little."]}, "run_times": {"this_property": ["r²SCAN single point with electric field gradients, 2 runs (20 atoms, spin-polarised): 2.4 min (320 k-points) and 5.4 min (672 k-points) on 16 vCPUs (Intel Xeon).", "r²SCAN single point (20 atoms, 336 k-points, spin-polarised): 4.9 min on 16 vCPUs (Intel Xeon).", "Together these used 3.4 vCPU-hours."]}}